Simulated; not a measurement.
{"formula": "NiAgZn4", "space_group": "C2/m", "property": "optical response and colour of a metal", "method": {"name": "r²SCAN", "program": "dft", "known_error": "In our tests on 21 metals, its reflectance near 633 nm missed the measured one by 4 percentage points in the median, but by 19 to 28 in copper, TiN and AuAl₂, and in an earlier test by 38 in VN."}, "notes": ["The spectrum is that of independent particles, without local fields or spin–orbit coupling. The free electrons' damping isn't calculated, but taken as 0.1 eV. The transitions between bands are smeared by 0.1 eV, and their lifetimes, which would smooth peaks and dips, are left out.", "A reflectance is a flat surface's at normal incidence, and the colour is that of its mirror reflection in daylight. They and ε are means over polarisations. The film is free-standing and has that mean ε, and the sunlight is AM1.5G. The sphere is far smaller than the wavelength, and a value for a range is a mean over photon energy. The dip is the lowest clear local minimum from 390 to 750 nm, and its place is only rough.", "The lowest plasmon is taken as the first energy at which ε₁ rises through zero with an ε₂ under 2, or under 5 if that zero is sharp. The strongest peak of energy loss can lie far higher. Over 8 eV ε₁ often grazes zero, so the plasmon can be many eV wide, and another zero could have counted. Its energy hasn't been tested against measurement."], "structure": {"cell": {"a": 9.338, "b": 2.934, "c": 6.384, "beta": 110.1}, "sites": [["Ni", "2a", 0, 0, 0], ["Ag", "2c", 0, 0, 0.5], ["Zn", "4i", 0.3298, 0, 0.6926], ["Zn", "4i", 0.3449, 0, 0.1455]], "relaxed_in": "r²SCAN", "starting_structure": "a calculated one from the Alexandria database"}, "values": {"unscreened_plasma_energy_of_free_electrons_eV": 7.1, "least_unscreened_plasma_energy_over_polarisations_eV": 6.55, "polarisation_of_plasmon_and_onset": "in the direction in which the crystal conducts best", "lowest_plasmon_eV": 11.96, "interband_onset_eV": null, "reflectance_percent": {"450 nm": 60, "550 nm": 57, "633 nm": 58, "650 nm": 59}, "permittivity_at_633_nm": {"ε1": -4.6, "ε2": 17}, "dip_in_reflectance": {"wavelength_nm": 570, "reflectance_percent": 56}, "interband_ε2": {"0.5 eV": 44, "0.75 eV": 39, "1 eV": 31, "1.25 eV": 23, "1.5 eV": 16, "2 eV": 17, "3 eV": 13, "5 eV": 5.3}, "plasmonic_quality_−ε1/ε2_at_633_nm": 0.27, "colour_CIELAB": {"L*": 80, "a*": 0, "b*": -2, "C*": 2}, "sunlight_absorbed_by_an_opaque_piece_percent": 30, "daylight_through_a_10_nm_film_percent": 23, "width_of_hyperbolic_range_eV": 0.0, "absorption_of_a_small_sphere_in_water_um2_per_um3": {"400 to 700 nm": 16, "700 to 1350 nm": 4.3}, "mean_interband_ε2_from_800_to_2500_nm": 30}, "ground_state": {"method": "r²SCAN", "program": "dft", "energy_above_hull_meV_per_atom": 67, "magnetic_order": "none"}, "notes_on_the_results": {"notes": ["The free electrons' plasma energy is 7.10 eV (7.6 nearly perpendicular to the ab plane, 7.1 along b and 6.5 at 7° from a). The plasmon is given for light polarised in the direction in which the crystal conducts best. With the transitions between bands, the lowest plasmon lies at 11.96 eV, where that polarisation's ε₁ rises through zero and ε₂, with the free electrons' part, is 1.4.", "Up to 8 eV, the mean ε₂ of the transitions between bands has a local peak of 19 at 2.4 eV. For light polarised in the direction in which the crystal conducts best, the ε₂ of the transitions between bands is already over 1 at 0.3 eV, the lowest energy that is looked at, so no onset is given. A clear window, in which it stays under 1 just above the plasmon, is looked for only where the plasmon lies under 5 eV.", "At 633 nm, depending on the polarisation, the reflectance runs from 56 to 60%, a contrast of 4 points.", "The absorption of a small sphere of it in water has no strong, clear peak between 0.5 and 5 eV, but rises to 92 μm² per μm³ by 5 eV. The sphere's plasmon needs ε₁ near −3.5 and a small ε₂."]}, "run_times": {"this_property": ["r²SCAN single point with independent-particle optics (6 atoms, 800 k-points, 76 bands, k·p interpolation between the k-points): 1.8 min on 4 vCPUs (AMD EPYC)."]}}